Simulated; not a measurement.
{"material": "amorphous SiO₂/largely crystalline HfO₂ with an oxide layer of 75% Dy and 25% Zr", "family": "dipole layers between amorphous silica and largely crystalline hafnia", "design": {"dopant": "Dy", "codopant": "Zr", "share": 25}, "added_cations_1e14_per_cm2": {"Dy": 5.44, "Zr": 1.81}, "method": "Learned potentials made this structure. NEP89 quenched the two films, and PET-MAD relaxed them, and then, with every mass set to 25 u, melted the middle of the stack at 5000 K, held it at 3200 K for 4.5 ps, cooled it to 1400 K in 9 ps and then to 100 K, and relaxed it. r²SCAN in our DFT code at 500 eV (PAW, Γ point, dipole correction) then relaxed it for up to 12 steps, towards 0.12 eV/Å. Atoms tagged 0 stayed where the potentials put them, and those tagged 2 moved as one body. The undoped stacks' and crystalline oxides' values were calculated beforehand in our DFT code, with the same PAW files. A threshold shift is the vacuum step of a blank, which is the same stack with a layer of HfO₂, less this stack's. The learned potential is poor for open 4f shells, so it melted Y in place of Dy, and only the DFT relaxation tells the two apart. There Dy is trivalent, with its 4f electrons held in the core, so their levels are left out of the gap.", "check_against_measurements": "This method missed its check: for six elements, differences between mean shifts were 0.32 V off, where 0.25 was allowed and predicting no change gives 0.44. That supports a large change's direction, and not its size. The other quantities are unchecked. Measured with Dy alone, in other stacks: about −0.25 V from a 1 nm cap, of which an unknown share reached the interface (Van Elshocht et al., Journal of Vacuum Science and Technology B 27, 209, 2009). No measured shift was compared for Zr.", "limits": "There is no silicon channel, gate metal or fixed charge, and the layer was put at the interface by hand. The potentials have no explicit long-range electrostatics. PET-MAD's energies favour large dipoles more than r²SCAN's do, so it probably exaggerates differences between layers. The slab's free faces can set its gap. The melt's height is fixed by an assumed volume for each oxide, which the added thickness mostly repeats.", "note": "This is one small glass. Its step scatters from glass to glass by 0.6 to 1.2 V, depending on the layer, so only the mean of many is a prediction. A state's shares are as our DFT code divides it among the atoms, and another division would give other shares.", "caution": "Some of these results are doubtful; see the notes after them.", "zero_of_the_shifts": "The blank only adds HfO₂ to HfO₂, which should shift nothing, yet its vacuum step lies 0.26 ± 0.05 V from that of the stack with no layer, for an unknown cause. So the zero of these shifts is unsure by about that much, and those from the blank were mostly more negative than the measured ones.", "threshold_shift_of_all_cells_V": {"mean": -0.361, "standard_error": 0.074, "cells": 127, "mean_from_the_stack_with_no_layer": -0.1}, "r2SCAN": {"vacuum_step_hafnia_less_silica_eV": -0.614, "slab_gap_eV": 4.087, "highest_filled_state_shares": {"O": 0.92, "Si": 0.01, "Hf": 0.0, "Dy": 0.07, "Zr": 0.0}, "lowest_empty_state_shares": {"O": 0.4, "Si": 0.0, "Hf": 0.58, "Dy": 0.0, "Zr": 0.02}, "threshold_shift_V": -0.91, "largest_force_left_eV_per_angstrom": 0.105, "dopants": {"Dy": {"effective_coordination_number": 4.96, "oxygen_bond_angstrom": 2.228, "share_of_its_oxygens_on_Si": 0.46, "share_of_its_oxygens_on_Hf": 0.57}, "Zr": {"effective_coordination_number": 4.5, "oxygen_bond_angstrom": 2.045, "share_of_its_oxygens_on_Si": 0.3, "share_of_its_oxygens_on_Hf": 0.6}}, "Si_O_Si_bridges": 41, "oxygens_on_one_Si": 14, "O_O_bonds": 0}, "structure_from_the_learned_potentials": {"cell_angstrom": [10.5, 10.5, 29.0], "elements": "O Si Si O O O Si O O O O Si O Si Si O Si Si O O O Si Si O O O O O O O O O Si O O O Si Si O O O Si O O O O Si O Si O Si O O O O Si O O Si Si O O Si Si O O Si O Si O O O Hf O O Hf O O Hf O O O Hf Hf Hf O O Hf O O Hf O O Hf O O O Hf O O O O O O Hf Hf O O O O O O O O O O O Hf Hf O O O O O O Hf Hf O O Hf O O Hf Hf Hf O O O O Hf O Hf Hf Hf O O Dy O O Zr O O O Dy O O O Zr Dy O Dy O O Dy Dy", "tags": "110111100111101011111011101101111001010000000011000001100111110010010000122122112221122122111222111111122111211212221221112122122211222221111221111111111111111111111", "positions_angstrom": [[1.466, 2.508, 9.496], [1.616, 7.981, 9.35], [0.545, 3.571, 8.77], [1.238, 1.675, 11.955], [10.468, 4.634, 9.889], [7.68, 2.852, 12.129], [8.315, 2.39, 13.63], [4.433, 6.752, 5.183], [5.133, 9.379, 5.678], [9.794, 8.89, 13.593], [4.869, 5.499, 9.411], [9.928, 6.045, 10.52], [7.389, 6.266, 20.13], [8.955, 9.348, 6.819], [6.161, 0.51, 13.659], [5.259, 4.156, 5.238], [0.98, 5.292, 14.033], [0.357, 8.177, 14.647], [1.623, 9.213, 14.476], [3.117, 3.445, 11.55], [9.291, 6.029, 11.966], [8.358, 6.497, 8.073], [3.523, 9.996, 10.949], [6.064, 1.573, 10.119], [8.502, 3.799, 14.406], [4.256, 7.725, 7.62], [8.685, 6.597, 9.615], [9.75, 9.937, 10.746], [6.817, 6.023, 7.996], [5.524, 9.839, 14.58], [5.671, 8.784, 18.149], [6.962, 3.898, 16.766], [5.921, 0.1, 9.417], [9.848, 2.943, 7.795], [9.446, 10.3, 8.033], [5.002, 1.56, 13.308], [4.066, 5.213, 5.617], [2.36, 2.266, 10.836], [5.896, 3.523, 7.649], [5.955, 1.586, 5.723], [10.474, 4.151, 5.506], [6.244, 3.152, 6.103], [1.408, 8.662, 7.856], [2.59, 8.597, 5.615], [10.284, 9.016, 5.894], [8.441, 7.936, 7.393], [7.344, 2.497, 10.532], [8.626, 1.697, 9.902], [6.064, 0.06, 6.337], [7.864, 3.404, 5.916], [1.165, 8.214, 6.323], [2.559, 4.74, 5.169], [1.379, 4.453, 7.672], [7.396, 9.882, 9.564], [3.265, 1.003, 10.424], [1.242, 4.994, 6.12], [0.971, 6.608, 6.152], [2.57, 6.684, 9.243], [0.766, 2.562, 13.299], [8.899, 0.108, 9.553], [4.91, 9.604, 10.219], [7.028, 4.002, 9.912], [9.262, 3.897, 6.581], [3.867, 6.323, 8.41], [2.216, 9.144, 10.32], [5.434, 0.229, 7.837], [4.122, 8.143, 6.022], [0.238, 8.955, 19.866], [6.134, 4.733, 8.71], [9.126, 5.378, 7.223], [7.634, 10.082, 6.18], [3.843, 5.244, 7.216], [3.928, 7.628, 18.25], [5.547, 7.67, 22.014], [5.546, 10.393, 21.821], [0.268, 2.073, 18.56], [9.047, 7.669, 22.013], [7.299, 5.183, 23.776], [8.802, 4.776, 16.23], [0.394, 3.697, 19.835], [9.049, 10.392, 21.821], [0.296, 2.742, 23.826], [9.047, 3.89, 23.402], [9.098, 4.825, 19.642], [3.541, 1.813, 17.979], [3.796, 5.184, 23.776], [9.045, 2.418, 22.013], [0.199, 7.591, 18.237], [3.796, 7.992, 23.828], [7.296, 2.742, 23.831], [9.006, 10.081, 19.745], [9.21, 0.844, 18.136], [8.952, 6.054, 17.966], [9.048, 9.139, 23.404], [0.298, 7.991, 23.827], [0.298, 10.434, 23.778], [0.708, 6.828, 13.742], [2.098, 4.915, 19.724], [4.112, 3.848, 16.414], [2.041, 8.443, 18.25], [8.924, 8.624, 18.194], [3.89, 8.958, 19.859], [7.259, 8.959, 20.068], [0.296, 5.184, 23.776], [2.048, 3.889, 23.402], [7.264, 7.58, 18.598], [3.592, 3.628, 19.253], [5.487, 1.228, 18.198], [7.297, 10.432, 23.778], [3.752, 0.969, 20.061], [5.52, 4.692, 14.061], [9.049, 5.143, 21.818], [1.723, 2.954, 17.418], [2.048, 10.392, 21.821], [5.548, 5.144, 21.82], [5.548, 2.418, 22.015], [7.324, 0.967, 20.128], [5.548, 3.89, 23.403], [7.296, 6.554, 22.302], [1.838, 0.731, 18.341], [2.554, 5.118, 14.434], [0.308, 6.27, 19.971], [2.048, 2.418, 22.013], [9.38, 3.485, 17.778], [3.797, 2.742, 23.829], [3.797, 1.303, 22.304], [2.232, 4.504, 16.383], [7.298, 7.991, 23.83], [2.046, 5.143, 21.82], [2.047, 9.139, 23.403], [7.44, 3.696, 19.644], [0.084, 7.767, 16.173], [0.296, 6.554, 22.302], [5.548, 9.14, 23.404], [0.296, 1.303, 22.303], [2.047, 7.67, 22.011], [3.797, 10.433, 23.779], [6.998, 10.431, 12.417], [7.501, 6.078, 15.416], [2.071, 9.904, 19.789], [0.2, 0.996, 20.265], [7.296, 1.304, 22.304], [3.796, 6.554, 22.302], [5.558, 10.256, 19.682], [3.556, 0.552, 16.383], [5.575, 6.193, 17.931], [8.078, 8.676, 12.034], [2.07, 5.839, 17.864], [9.835, 1.779, 13.507], [5.714, 5.2, 15.954], [3.871, 7.861, 16.228], [7.35, 1.413, 14.466], [1.905, 2.451, 14.4], [3.883, 3.284, 13.578], [6.717, 7.256, 12.531], [0.446, 7.328, 10.267], [3.708, 6.249, 20.057], [3.655, 9.548, 15.167], [5.51, 4.746, 19.67], [0.532, 4.153, 12.958], [7.451, 2.151, 18.111], [0.29, 4.894, 15.508], [3.202, 9.805, 12.5], [0.909, 9.895, 12.35], [7.388, 5.425, 13.006]]}, "structure_after_r2SCAN": {"cell_angstrom": [10.5, 10.5, 29.0], "elements": "O Si Si O O O Si O O O O Si O Si Si O Si Si O O O Si Si O O O O O O O O O Si O O O Si Si O O O Si O O O O Si O Si O Si O O O O Si O O Si Si O O Si Si O O Si O Si O O O Hf O O Hf O O Hf O O O Hf Hf Hf O O Hf O O Hf O O Hf O O O Hf O O O O O O Hf Hf O O O O O O O O O O O Hf Hf O O O O O O Hf Hf O O Hf O O Hf Hf Hf O O O O Hf O Hf Hf Hf O O Dy O O Zr O O O Dy O O O Zr Dy O Dy O O Dy Dy", "tags": "110111100111101011111011101101111001010000000011000001100111110010010000122122112221122122111222111111122111211212221221112122122211222221111221111111111111111111111", "positions_angstrom": [[1.414, 2.454, 9.482], [1.607, 7.958, 9.334], [0.545, 3.571, 8.77], [1.29, 1.602, 11.96], [10.459, 4.648, 9.852], [7.561, 2.722, 12.015], [8.217, 2.282, 13.479], [4.433, 6.752, 5.183], [5.133, 9.379, 5.678], [9.653, 8.83, 13.326], [4.868, 5.497, 9.406], [9.918, 6.04, 10.5], [7.149, 6.061, 19.622], [8.955, 9.348, 6.819], [6.142, 0.397, 13.537], [5.259, 4.156, 5.238], [0.872, 5.312, 13.612], [0.211, 8.094, 14.348], [1.43, 9.184, 14.303], [3.129, 3.397, 11.427], [9.257, 5.983, 11.931], [8.358, 6.497, 8.073], [3.524, 9.927, 10.947], [5.993, 1.553, 10.043], [8.387, 3.739, 14.114], [4.256, 7.725, 7.62], [8.674, 6.618, 9.613], [9.724, 9.946, 10.669], [6.817, 6.023, 7.996], [5.542, 9.674, 14.395], [5.424, 8.63, 17.651], [6.742, 3.952, 16.349], [5.891, 0.059, 9.401], [9.848, 2.943, 7.795], [9.446, 10.3, 8.033], [4.973, 1.426, 13.159], [4.066, 5.213, 5.617], [2.351, 2.205, 10.785], [5.896, 3.523, 7.649], [5.955, 1.586, 5.723], [10.474, 4.151, 5.506], [6.244, 3.152, 6.103], [1.408, 8.662, 7.856], [2.59, 8.597, 5.615], [10.284, 9.016, 5.894], [8.441, 7.936, 7.393], [7.276, 2.453, 10.437], [8.565, 1.7, 9.79], [6.064, 0.06, 6.337], [7.864, 3.404, 5.916], [1.165, 8.214, 6.323], [2.559, 4.74, 5.169], [1.379, 4.453, 7.672], [7.375, 9.86, 9.524], [3.228, 0.917, 10.405], [1.242, 4.994, 6.12], [0.971, 6.608, 6.152], [2.552, 6.66, 9.223], [0.639, 2.549, 13.175], [8.862, 0.116, 9.509], [4.905, 9.551, 10.206], [7.012, 4.005, 9.915], [9.262, 3.897, 6.581], [3.867, 6.323, 8.41], [2.213, 9.096, 10.319], [5.434, 0.229, 7.837], [4.122, 8.143, 6.022], [-0.017, 8.779, 19.384], [6.134, 4.733, 8.71], [9.126, 5.378, 7.223], [7.634, 10.082, 6.18], [3.843, 5.244, 7.216], [3.646, 7.418, 17.806], [5.305, 7.445, 21.472], [5.304, 10.168, 21.279], [0.026, 1.927, 18.06], [8.804, 7.444, 21.471], [7.056, 4.958, 23.234], [8.623, 4.806, 15.818], [0.115, 3.487, 19.406], [8.807, 10.168, 21.279], [0.054, 2.518, 23.284], [8.805, 3.665, 22.86], [8.869, 4.628, 19.16], [3.322, 1.644, 17.559], [3.554, 4.959, 23.234], [8.803, 2.194, 21.471], [-0.052, 7.43, 17.834], [3.554, 7.767, 23.286], [7.054, 2.517, 23.289], [8.746, 9.947, 19.196], [8.967, 0.726, 17.588], [8.719, 5.96, 17.551], [8.806, 8.914, 22.862], [0.055, 7.767, 23.285], [0.056, 10.209, 23.236], [0.742, 6.878, 13.34], [1.896, 4.626, 19.162], [3.933, 3.769, 15.853], [1.785, 8.292, 17.721], [8.671, 8.498, 17.692], [3.628, 8.78, 19.352], [7.015, 8.779, 19.586], [0.054, 4.959, 23.234], [1.805, 3.664, 22.86], [7.02, 7.438, 18.126], [3.493, 3.414, 18.844], [5.272, 1.097, 17.709], [7.054, 10.207, 23.236], [3.483, 0.762, 19.511], [5.366, 4.636, 13.633], [8.806, 4.918, 21.276], [1.592, 2.999, 17.258], [1.806, 10.167, 21.279], [5.305, 4.919, 21.278], [5.305, 2.194, 21.473], [7.092, 0.778, 19.57], [5.305, 3.665, 22.861], [7.054, 6.33, 21.76], [1.571, 0.581, 17.768], [2.432, 5.085, 13.999], [0.1, 6.058, 19.455], [1.805, 2.193, 21.471], [9.208, 3.39, 17.225], [3.555, 2.518, 23.287], [3.554, 1.078, 21.762], [2.022, 4.346, 15.891], [7.055, 7.766, 23.288], [1.804, 4.918, 21.277], [1.805, 8.914, 22.861], [7.257, 3.465, 19.09], [-0.196, 7.54, 15.773], [0.054, 6.329, 21.76], [5.306, 8.915, 22.862], [0.053, 1.079, 21.761], [1.804, 7.445, 21.469], [3.555, 10.208, 23.237], [7.033, 10.398, 12.296], [7.29, 6.069, 14.937], [1.807, 9.739, 19.233], [-0.037, 0.794, 19.713], [7.054, 1.079, 21.762], [3.554, 6.33, 21.76], [5.333, 10.071, 19.146], [3.4, 0.423, 15.913], [5.349, 6.073, 17.501], [7.996, 8.591, 11.801], [1.953, 5.698, 17.386], [9.747, 1.696, 13.338], [5.492, 5.258, 15.52], [3.748, 7.614, 15.745], [7.283, 1.339, 14.403], [1.657, 2.572, 14.406], [3.832, 3.154, 13.475], [6.591, 7.143, 12.029], [0.423, 7.33, 10.247], [3.458, 6.035, 19.545], [3.59, 9.377, 14.768], [5.347, 4.549, 19.144], [0.435, 4.07, 12.622], [7.216, 2.018, 17.458], [0.126, 4.934, 15.062], [3.211, 9.7, 12.497], [0.826, 9.85, 12.223], [7.205, 5.32, 12.632]]}, "notes_on_the_results": {"known_limit": "Where our DFT code holds a lanthanide's 4f shell in the core, it uses pslibrary's PAW files with an added f projector. That projector was set by agreement with VASP, so a repeat in VASP isn't wholly independent. "}, "run_times": ["melt and quench of 2 cells with the learned potential PET-MAD, 64 runs (165 atoms): 3,005 to 5,240 s each on 4 vCPUs (AMD EPYC).", "r²SCAN relaxation in our DFT code, 128 runs (165 atoms): 149 to 958 s each on 16 vCPUs (AMD EPYC, Intel Xeon).", "HSE06 single point in our DFT code, 4 runs (165 atoms): 611 to 1,019 s each on 16 vCPUs (AMD EPYC, Intel Xeon)."]}